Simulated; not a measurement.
{"formula": "CuSbBO5", "space_group": "C2/c", "property": "lattice thermal conductivity", "of": {"temperature_K": 300}, "method": {"name": "harmonic phonons by finite displacements in r²SCAN", "program": "Our DFT code for the forces and phonopy 4.13 for the interpolation, with our own scripts for the force constants and sums", "known_error": "In our tests of r²SCAN, 11 of 136 crystals with a measured structure had an imaginary mode, and in 7 crystals whose lowest mode was at 20i to 73i cm⁻¹, VASP's lay within 9 cm⁻¹ of it."}, "notes": ["The values leave out spin–orbit coupling.", "The remaining notes are on the crystal's structure and ground state.", "r²SCAN can choose the wrong magnetic order, or give one to a crystal that really has none."], "caution": "Some of these results are doubtful; see the notes after them.", "values": {"conductivity_W_per_m_K": null}, "structure": {"cell": {"a": 6.759, "b": 7.81, "c": 7.136, "beta": 117.69}, "sites": [["Cu", "4e", 0, 0.3526, 0.25], ["Sb", "4a", 0, 0, 0], ["B", "4e", 0, 0.6776, 0.25], ["O", "4e", 0, 0.1082, 0.25], ["O", "8f", 0.0855, 0.2242, 0.6321], ["O", "8f", 0.1737, 0.4523, 0.891]], "relaxed_in": "r²SCAN", "starting_structure": "a calculated one from the Alexandria database"}, "ground_state": {"method": "r²SCAN", "program": "our DFT code", "energy_above_hull_meV_per_atom": 92, "magnetic_order": "antiferromagnetic"}, "notes_on_the_results": {"notes": ["No conductivity was calculated, since the Boltzmann equation needs every phonon to be real.", "There are imaginary modes at 6 of the 6 wavevectors that were calculated. The lowest calculated mode is 142i cm⁻¹ at Γ. It has 63% of its kinetic energy on Cu and 29% on O. Cu moves furthest. So the crystal would distort at 0 K, unless zero-point motion prevents it. Heat can make such a structure stable, which harmonic phonons can't show.", "The remaining notes are on the crystal's structure and ground state.", "Without a U, the gap in r²SCAN of a compound with moments on an open d shell can be several times too narrow."]}, "run_times": {"this_property": ["Our DFT code, r²SCAN single point, 123 runs (spin-polarised): from 19 s (16 atoms, 192 k-points) to 99 s (32 atoms, 96 k-points) on 16 vCPUs, summing to 89 min.", "Our DFT code, PBEsol+U single point, 4 runs (16 atoms, spin-polarised): from 8 s (32 k-points, light settings) to 17 s (63 k-points) on 4 vCPUs, summing to 50 s.", "Our DFT code, PBEsol+U single point (16 atoms, 256 k-points, spin-polarised): 25 s on 16 vCPUs (AMD EPYC).", "Our DFT code, PBEsol+U search for the lowest filling of the orbitals, 2 runs (16 atoms, 18 k-points, spin-polarised, light settings): 8 to 21 s each on 4 vCPUs (AMD EPYC).", "Our DFT code, PBEsol+U relaxation (16 atoms, 63 k-points, spin-polarised, 6 steps): 13 s on 16 vCPUs (AMD EPYC).", "Our DFT code, PBEsol+U single point with band energies, 2 runs (16 atoms, 256 k-points, spin-polarised): 17 s (bands at 18 k-points) and 22 s (bands at 106 k-points) on 16 vCPUs (AMD EPYC).", "Our DFT code, PBEsol+U DFPT permittivity and Born charges with their ground state (16 atoms, 96 k-points, further k-points of its own for the field's response, spin-polarised): 45 s on 16 vCPUs (AMD EPYC).", "phonopy, phonon spectrum and thermal properties from given force constants (16 atoms): 6 s on 4 vCPUs (AMD EPYC).", "phonopy, phonon density of states from given force constants (16 atoms): 3 s on 4 vCPUs (AMD EPYC).", "Together these used 24 vCPU-hours."]}}